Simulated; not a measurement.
{"material": "an amorphous solid of 7.1% H, 92.9% Si by atoms, at 2.4 g/cm³", "nominal_atomic_percent": {"H": 7.1, "Si": 92.9}, "how_its_cells_were_made": "Learned potentials (NEPs) cooled 6 melts of about 106 atoms (starting temperature 1900 to 2100 K) at 4.1 to 280 K/ps, at the stated density. Of several coolings of each, the amorphous one of lowest energy was annealed by the learned potential PET-MAD. The amorphous ones were 5 from NEP89 and 1 from the NEP fitted to PBEsol. VASP, in r²SCAN+rVV10 without spin, then relaxed each glass's atoms at 0 K. Springs hindered gas molecules from forming while it was hot. The density is an input. So fast a quench leaves far more dangling bonds than a real film has, and the composition may really crystallise or unmix.", "cell": "Number 5 of 6. One cell's values scatter about the glass's.", "atoms_in_the_cell": {"H": 8, "Si": 99}, "structure": {"method": "A learned potential's quench, last relaxed in r²SCAN+rVV10 by our DFT code.", "cubic_cell_side_angstrom": 12.449, "positions_angstrom": {"H": [[4.05, 7.73, 11.03], [2.58, 11.26, 5.52], [0.72, 8.62, 8.41], [6.34, 10.0, 5.24], [10.86, 8.41, 9.43], [6.51, 2.88, 5.33], [6.9, 2.58, 3.28], [7.28, 0.64, 3.56]], "Si": [[6.77, 7.55, 0.56], [7.72, 11.98, 11.03], [9.52, 4.89, 10.23], [3.33, 10.16, 9.49], [10.52, 9.41, 10.5], [10.47, 10.0, 1.51], [1.5, 9.87, 8.14], [5.25, 9.54, 8.43], [9.05, 1.42, 5.7], [0.11, 5.93, 1.73], [0.12, 2.72, 4.13], [1.99, 3.07, 8.96], [8.55, 10.2, 9.62], [7.0, 6.58, 10.18], [11.67, 4.23, 10.53], [6.87, 5.95, 4.45], [12.12, 9.44, 3.16], [6.63, 11.16, 7.54], [3.84, 0.19, 11.98], [11.41, 6.85, 8.04], [4.99, 5.24, 10.47], [3.31, 7.17, 1.37], [6.77, 12.06, 2.6], [9.08, 1.61, 1.79], [6.78, 7.62, 2.88], [9.68, 5.28, 7.96], [6.55, 3.82, 7.87], [9.52, 1.03, 10.66], [2.26, 5.13, 1.75], [10.24, 12.37, 6.99], [1.58, 6.53, 4.98], [8.08, 2.05, 8.28], [3.4, 8.99, 11.5], [12.2, 3.06, 0.04], [10.14, 7.15, 4.62], [4.63, 7.75, 7.11], [7.55, 9.29, 5.78], [4.76, 11.88, 3.79], [12.05, 3.56, 6.31], [4.62, 10.53, 0.33], [3.42, 3.34, 10.83], [2.57, 1.22, 1.23], [2.74, 4.78, 3.98], [12.14, 2.76, 8.64], [1.32, 9.07, 12.41], [5.8, 4.01, 0.9], [4.56, 4.24, 6.85], [9.76, 3.67, 6.22], [6.72, 7.23, 6.37], [12.36, 7.22, 12.25], [12.25, 7.21, 3.6], [8.66, 6.44, 11.96], [3.26, 8.1, 5.26], [12.4, 12.27, 6.09], [1.6, 10.1, 2.08], [8.43, 3.07, 11.03], [5.52, 3.09, 3.03], [3.84, 1.48, 3.18], [0.17, 6.31, 10.08], [10.24, 8.17, 12.42], [0.85, 12.29, 2.0], [10.71, 1.27, 0.15], [6.71, 8.85, 10.09], [4.97, 6.09, 0.21], [4.48, 8.05, 3.22], [2.38, 2.56, 4.68], [1.86, 5.41, 8.75], [8.78, 10.83, 2.87], [10.7, 8.52, 6.54], [0.55, 5.62, 6.82], [12.16, 10.05, 5.4], [1.97, 9.94, 5.86], [11.64, 3.91, 2.17], [4.24, 0.68, 8.01], [5.31, 2.06, 11.94], [6.32, 3.04, 10.05], [11.14, 0.67, 8.99], [7.14, 0.82, 0.59], [8.13, 4.36, 0.55], [8.58, 8.75, 3.82], [9.36, 3.85, 2.44], [6.79, 9.81, 12.22], [3.1, 2.47, 6.99], [5.33, 12.31, 6.04], [4.95, 4.73, 4.59], [9.0, 5.02, 4.47], [6.44, 0.51, 9.15], [11.68, 11.7, 0.45], [0.01, 10.56, 11.08], [3.86, 10.16, 2.54], [6.79, 1.69, 6.19], [2.87, 12.41, 9.8], [7.55, 5.94, 8.03], [0.65, 11.78, 9.24], [9.1, 10.32, 7.3], [12.04, 0.5, 3.88], [9.75, 0.36, 3.65], [4.05, 5.94, 8.4], [2.06, 3.29, 0.27]]}}, "density": {"method": "It's an input.", "g_per_cm3": 2.4}, "pressure": {"method": "The static pressure at that density, in r²SCAN+rVV10 by our DFT code.", "known_error": "It was within 1.5 GPa of VASP's in 19 films. It depends on the quench, and isn't a prediction of a deposited film's stress.", "gpa": 3.4}, "thermal_conductivity": {"method": "Calculated by the harmonic theory of Allen and Feldman, in r²SCAN+rVV10 without spin, by our plane-wave PAW DFT code. That relaxed the cell's atoms again at its volume, to 0.003 eV/Å, and found its force constants by perturbation theory, at 500 eV and the k-point (¼, ¼, ¼). They were interpolated to 4×4×4 wavevectors. The long-ranged forces of the Born charges are left out in this cell, where the filled and empty levels at that k-point, which may be a defect's, lie within 0.5 eV, and the levels there are smeared by 0.05 eV. A mode's diffusivity sums its couplings to the others by the heat flux, and we gave that sum's delta function a Gaussian's standard deviation of 1.1 meV, which is four spacings of the lower half of the modes. The modes have Bose–Einstein statistics, and the structure is frozen at every temperature. Anharmonicity, the long free paths of sound waves, any electrons' heat and a film's interfaces are left out.", "known_error": "It failed its check, and can read far too low. For 17 films of silicon nitride, silicon and carbon at room temperature, it gave a median 0.7 of the measured value, and 0.4 to 1.0 for eight in ten. It told them apart no better than one constant does. Hydrogenated silicon came out at a third of the measured value, and a bulk diamond-like carbon at under a tenth. Three carbon films read 0.8 to 1.5 at room temperature, and 0.4 to 0.9 at 100 K.", "cautions": ["Some of these results are doubtful; see the notes after them."], "at_300_k_w_per_m_k": 0.727, "along_x_y_and_z_at_300_k_w_per_m_k": [0.679, 0.674, 0.828], "by_temperature_w_per_m_k": {"100 K": 0.445, "150 K": 0.577, "200 K": 0.653, "250 K": 0.699, "300 K": 0.727, "400 K": 0.759, "500 K": 0.775, "600 K": 0.784}, "notes_on_the_results": {"cautions": ["In this cell, halving or doubling the Gaussian changes the value at 100 K by 12%."]}}, "run_times": ["r²SCAN+rVV10 relaxation, perturbation theory and Allen–Feldman sums in our DFT code (107 atoms): 1,764 s on 16 vCPUs (AMD EPYC)."]}